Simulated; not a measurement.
{"formula": "MgMnV(PO4)2F2", "space_group": "P1", "property": "refractive index and optical absorption", "method": {"name": "r²SCAN+U by independent particles, moved to HSE06's gap, without excitons, local fields, phonons or spin–orbit coupling", "program": "dft", "known_error": "We have no test on magnets, and in our tests on 54 other crystals with direct gaps over 1.2 eV, it missed the refractive index measured below the gap by 3% on average."}, "notes": ["HSE06 can hold up moments and open a false gap in a compound that is really a metal, as many with one d electron or a mixed valence are.", "The onsets share the error of HSE06's gap. In our tests on 44 magnetic insulators of 3d metals, HSE06 missed the measured gap, mostly an edge of absorption, by 0.7 eV on average, and was usually too wide.", "The remaining notes are on the crystal's structure and ground state.", "In our tests on oxides, the gap in r²SCAN with a U missed measured ones by 0.5 eV on average, and was about as often too wide as too narrow.", "r²SCAN+U can choose the wrong magnetic order, or give one to a crystal that really has none."], "caution": "Some of these results are doubtful; see the notes after them.", "values": {"refractive_index_at_long_wavelengths": 1.82, "electronic_permittivity": 3.31, "refractive_index_at_589_nm": 2.47, "refractive_index_at_589_nm_by_polarisation": {"at 47° from a": 1.65, "at 38° from b": 1.83, "at 30° from c": 3.5}, "birefringence_at_long_wavelengths": 0.426, "birefringence_at_589_nm": 1.85, "abbe_number": null, "onset_of_direct_absorption_at_1_per_μm_eV": 2.18, "onset_above_band_gap_eV": 0.02, "onset_of_direct_absorption_at_10_per_μm_eV": 2.18, "direct_absorption_at_589_nm_per_μm": 0, "efficiency_of_an_ideal_solar_cell_0.5_μm_thick_by_direct_absorption_percent": 15.2}, "structure": {"cell": {"a": 5.201, "b": 5.268, "c": 7.288, "alpha": 110, "beta": 104.38, "gamma": 97.52}, "sites": [["Mg", "1a", 0, 0, 0], ["Mn", "1a", 0.6005, 0.9441, 0.346], ["V", "1a", 0.0887, 0.433, 0.8224], ["P", "1a", 0.5346, 0.571, 0.5993], ["P", "1a", 0.6379, 0.3192, 0.0753], ["O", "1a", 0.3257, 0.2278, 0.9755], ["O", "1a", 0.3813, 0.5906, 0.7557], ["O", "1a", 0.455, 0.7752, 0.5], ["O", "1a", 0.4623, 0.2745, 0.4367], ["O", "1a", 0.7291, 0.6212, 0.2226], ["O", "1a", 0.7399, 0.1127, 0.1725], ["O", "1a", 0.7948, 0.2718, 0.9156], ["O", "1a", 0.8433, 0.6671, 0.7273], ["F", "1a", 0.2008, 0.7604, 0.088], ["F", "1a", 0.9712, 0.1202, 0.5791]], "relaxed_in": "r²SCAN+U (U = 1.7 eV on Mn and 1 eV on V)", "starting_structure": "a calculated one from the Materials Project"}, "ground_state": {"method": "r²SCAN+U", "program": "dft", "energy_above_hull_meV_per_atom": 66, "magnetic_order": "antiferromagnetic"}, "notes_on_the_results": {"notes": ["Every transition is moved up by 1.42 eV, which makes the least direct gap 2.18 eV, as in HSE06. The band gap in HSE06 is 2.15 eV, and without phonons nothing is absorbed between the two.", "The transition across r²SCAN+U's least direct gap is weak: its Kane energy 2|p|²/m is 0.18 eV, as a mean over polarisations. No transition at that point up to 3.0 eV higher has a mean Kane energy of 1 eV. But absorption is strong just above that gap, so the transition across the least direct gap doesn't describe the edge.", "Some polarisation reaches 1 per μm at 2.18 eV, but from 3.26 to 3.49 eV none does, and only at 4.60 eV do they all. The first polarisation lies at 30° from c and the last at 38° from a, 82° apart. In between, the strongest absorption falls back to 0.00 per μm, at 2.99 eV.", "Up to 9 eV, the mean ε₂, smoothed by 0.1 eV, has 5 peaks, of which the lowest in energy and the most prominent are 3.6 at 2.3 eV, 1.1 at 4.7 eV, 0.93 at 5.4 eV and 1.8 at 8.3 eV.", "The mean index doesn't rise from 656 nm to 486, where it is 2.06 and 0.80, so it has no Abbe number.", "Sunlight (AM1.5G) offers 11.5 mA/cm² above the band gap of 2.15 eV, of which a film 500 nm thick on a mirror, with no reflection at its front, absorbs 8.9. With only the radiative loss of a perfect absorber with that gap, a film's efficiency would be 15.2%. That is as uncertain as the absorption near the edge.", "The shift exceeds the gap that it corrects, so the strength of the absorption near the edge is uncertain. Where that absorption is strong, the index is uncertain too, even at long wavelengths. In a magnet one shift for all transitions is crude, and those within an ion's own shell, which colour many such crystals, are missing.", "A weaker band lies below the main absorption, and the onset at 1 per μm may be either's.", "The remaining notes are on the crystal's structure and ground state.", "Another structure of this formula, one from the Materials Project in space group P-1, lies 11 meV per atom below the crystal."]}, "run_times": {"this_property": ["HSE06 single point with band energies (30 atoms, 24 k-points, bands at 5 k-points, spin-polarised): 2.1 min on 16 vCPUs (AMD EPYC).", "r²SCAN+U single point with independent-particle optics (30 atoms, 144 k-points, 211 bands, k·p interpolation between the k-points, spin-polarised): 4.3 min on 16 vCPUs (AMD EPYC).", "r²SCAN+U single point with independent-particle optics (30 atoms, 144 k-points, 1 k-point for the optics, 58 empty bands, spin-polarised): 4.9 min on 16 vCPUs (AMD EPYC).", "Together these used 3.0 vCPU-hours."]}}